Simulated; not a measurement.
{"film": "amorphous In–Ga–Zn oxide (In:Ga:Zn = 2:1:1)", "defect": "one added Cl", "series": "Added Cl atoms in amorphous In–Ga–Zn oxide (In:Ga:Zn = 2:1:1), from site to site", "method": "Plane-wave PAW DFT in our DFT code, at the one k-point (¼, ¼, ¼) and at the film's own fixed lattice. r²SCAN found the structures, with the middle of a smooth cutoff at 330 eV in the searches and then at 540 eV. HSE06, DD-PBE0 and HISS are single points at those structures, at 510 eV. DD-PBE0 has 1/ε∞ = 0.267 of exact exchange, by the film's calculated ε∞, and HISS is a double range-separated hybrid. An even number of electrons was relaxed without spin, and then tested for a lower magnetic state in r²SCAN, but not in the hybrids. \"HSE06, relaxed\" is no single point, but has each structure converged again in HSE06. At each charge DFT relaxed starting structures about the site. Where a first round of those gave a form of the wanted sort, with an even number of electrons, a learned potential proposed more. The lowest form of that sort was taken, which needn't be the lowest in the cell. Where hops were searched, it then settled, step by step, into any lower minimum that it reaches with its charge kept, either over less than 0.2 eV or, if that minimum is no hop away, by a way no higher than its lowest hop. The film wasn't annealed about it. Only the ion Cl⁻ was searched, between the film's atoms or in the place of an O that it pushes out. The first starts lay within about 3.5 Å of the chosen O, and were followed wherever they relaxed to. A formation energy has the Fermi level at the same method's conduction edge, counts Cl from ½Cl₂ at rest, and has Kumagai and Oba's correction for a charge's images. The edges are from a 2×2×2 mesh through Γ. Electrons that spread over more than a quarter of the atoms are the band's, and give no value. Atoms' charges and spins, lengths and harmonic wavenumbers are r²SCAN's, the last with all but the defect's own atoms held. A free energy adds the ideal gases, those atoms' modes and an O₂'s spin states, less the chosen O's three modes for each O of the film that those atoms include or replace, and no other change in the film's vibrations or edges. To see whether the glass itself had relaxed, each of r²SCAN's forms was undone and relaxed, which can miss a gain. A form one hop away wasn't, and may include one. It's the end of a hop that was recorded, and others may end lower. In, Ga and Zn count as bonded to O, F or N within 2.65, 2.35 and 2.5 Å, and to Cl within 0.35 more. Two anions are bonded within 2.1 Å, or 2.3 with Cl. A metal's count of O leaves out an added O₂. Its bond to O is broken or made if it passes that length by 0.15 Å on both sides. Coordinates are in Å from the middle of the defect's anions, or from the O that has most of a lone hole, as are a form's distances to the chosen site and to other forms. The film's change leaves out any atom that is added or taken out, with its bonds.", "film's_making": "The film is modelled by 8 cubic, periodic and stoichiometric cells of 171 atoms, with no surface and no hydrogen of their own. A learned potential cooled each from a melt, at 10 K/ps from 1,900 to 700 K, at no pressure. r²SCAN relaxed the cells to zero pressure, though a cube keeps a shear stress of about 1 GPa, and aged them: it put a vacancy (neutral, and +2) or a proton at each O, or a hydride beside each metal atom, relaxed, undid that and relaxed again, and kept any form that was over 0.04 eV lower with no O–O or metal–metal bond. A wider search can still find lower ones. A sputtered or ALD film isn't made so, and its structure may differ.", "known_errors": "At 30 sites of ten such defects in three compositions, r²SCAN's search was repeated with up to twice the starts and other random shakes. Of their 55 forms, 51 kept their energy within 0.05 eV. The other four differed by 0.3 to 0.5 eV (20 to 35% of r²SCAN's mean gap), two each way, so a search can miss a lower form. In cells four times as large, relaxed again in r²SCAN at the lower cutoff and with no new search, 55 formation energies moved by 0.13 eV, and 39 levels by 0.12 (root mean squares; both about 9% of that gap). Those of charged added O, of two holes and of two trapped electrons moved by up to 0.5. At the same structures, 16 r²SCAN levels differed in VASP by 0.04 eV, and 47 formation energies by 0.08 (root mean squares; 3 and 6% of that gap).", "lab_check": "No energy or level of this defect in an amorphous film was compared with a measurement, so those and their trends with composition are unchecked. In crystals, the enthalpies of making ZnCl₂, GaCl₃ and InCl₃ from their metals' oxides and Cl₂, with O₂ given off, were compared with measured ones, at 298 K and with r²SCAN's harmonic modes. HSE06's were 0.06 eV off for each Cl (a root mean square; 25% of these small enthalpies), within our bar of 0.2 eV, r²SCAN's 28%, DD-PBE0's 24% and HISS's 9%. HSE06's changes between metals were off by 12% of the measured changes, within our bar of 50%. None has dispersion, which would lower these open crystals, so errors may cancel there. HSE06's gap of amorphous InGaZnO₄ is 21% under measured ones, and DD-PBE0's and HISS's are 8 to 9% over.", "cell": {"atoms": "In36 Ga18 Zn18 O99", "side_Å": 13.0, "film's_density_g/cm³": 6.1}, "site": "cell 4, site 132, an O that was chosen at random, apart from its cell's others", "cell's_gap_eV": {"r²SCAN": 1.24, "HSE06": 2.34, "DD-PBE0": 3.2, "HISS": 3.27, "HSE06, relaxed": 2.38}, "calculated_static_permittivity_in_the_correction": 13.8, "charges": [{"charge": "−1", "starting_structures": "45", "it_is": "a chloride ion", "its_anions": [{"atom": "Cl", "its_metals_(and_how_many_O_each_has)": "In at 2.42 Å (4 O), Ga at 2.61 Å (5 O)", "Bader_charge_e": -0.66}], "from_the_chosen_site_Å": 6.65, "film's_change": {"furthest_move": "O by 0.68 Å", "move_over_0.5_Å": "2 O", "bonds_broken": "1 In–O", "bonds_made": "1 Zn–O"}, "atoms_within_3.5_Å_xyz": "Cl 0.00 0.00 0.00; In -1.64 1.66 -0.62; Ga 0.52 -1.29 -2.21; O 1.94 -1.67 -1.11; O -0.43 0.37 2.82; In 1.52 -0.35 2.58; In 2.85 0.24 -1.03; O -0.27 3.03 0.41; O -1.01 -0.44 -2.93; O -0.85 -2.59 -1.56; O 2.87 0.58 1.20; O 1.49 0.32 -2.80; O 0.26 -2.44 2.10; O -3.05 0.17 -1.06; In -0.80 -3.32 0.41; O -2.31 -2.22 1.28", "its_own_atoms'_wavenumbers_cm⁻¹": [300, 215, 125], "formation_energy_eV": {"r²SCAN": -0.87, "HSE06": -0.81, "DD-PBE0": -1.23, "HISS": -1.53, "HSE06, relaxed": -0.84}, "of_which_the_images'_correction_in_r²SCAN_eV": 0.1, "to_add_for_a_free_energy_eV": {"against": "1 bar of Cl₂", "100 °C": 0.35}}], "note_on_the_runs": "A run of rough relaxations has up to four, with the time of all and the steps of the longest.", "run_times": ["rough r²SCAN relaxations of a search, in our DFT code, 13 runs (171 to 172 atoms): 80 to 2,459 s each on 4 vCPUs (AMD EPYC, Intel Xeon).", "relaxations with a learned potential, and not DFT (172 atoms): 7 s on one shared H100.", "r²SCAN relaxation and single point, in our DFT code (172 atoms): 177 s on 8 vCPUs (AMD EPYC).", "single points in HSE06, DD-PBE0, HISS, with the search for lower states, in our DFT code (172 atoms): 51 s on one H100.", "HSE06 relaxation and single point, in our DFT code (172 atoms): 26 s on one H100.", "r²SCAN force constants by finite differences, in our DFT code, 2 runs (171 to 172 atoms): 241 to 498 s each on 8 vCPUs (AMD EPYC, Intel Xeon).", "the molecule Cl₂ in each method, with its modes, in our DFT code (2 atoms): 168 s on 8 vCPUs (AMD EPYC).", "rough r²SCAN relaxations of a search, in our DFT code (171 atoms): 51 s on 8 vCPUs (AMD EPYC).", "r²SCAN relaxation and single point, in our DFT code (171 atoms): 14 s on one H200.", "single points in HSE06, DD-PBE0, HISS, with the search for lower states, in our DFT code (171 atoms): 39 s on one H200.", "HSE06 relaxation and single point, in our DFT code (171 atoms): 27 s on one H200.", "single points in r²SCAN, HSE06, DD-PBE0, HISS, with the search for lower states, in our DFT code (171 atoms): 123 s on one H200.", "single points in HSE06, with the search for lower states, in our DFT code (171 atoms): 37 s on one H200."]}